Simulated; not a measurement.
{"formula": "Sc3MnGa2", "space_group": "Cmmm", "property": "relaxed structure and formation energy", "method": {"name": "r²SCAN", "program": "dft", "known_error": "On magnetic metals in our tests, it missed measured formation enthalpies by 0.08 eV per atom and volumes by 2% on average. Its competing phases and elements may have used any of our builds. Put on one zero, their energies agreed within 0.13 meV per atom in nine of ten, but about one magnetic run in fifty ended in another state."}, "notes": ["The hull is built from a list of measured and predicted phases of these elements, in the same method. Most of those were relaxed by a learned potential and then loosely by DFT, which in a few left the potential's cell as it was.", "In our tests the cohesive energies of 22 transition metals missed by 0.4 eV per atom on average, and a compound carries its elements' errors in proportion.", "The states at the Fermi level are averaged over about 0.1 eV.", "A label such as Sc1 counts that element's sites, in the structure's order.", "The formation energy is relative to hcp Sc (ferromagnetic in r²SCAN, unlike the real metal; the moments lower that metal by about 40 meV per Sc atom), antiferromagnetic δ-Mn (lower in r²SCAN than its usual form) and α-Ga.", "Our list of phases has no other structure of this formula, so none was compared.", "r²SCAN can give a metal moments that are too large, or that the real one lacks, and can choose the wrong order."], "values": {"formation_energy_eV_per_atom": -0.476, "energy_above_hull_meV_per_atom": 66, "cohesive_energy_eV_per_atom": 3.97, "band_gap_eV": 0.0, "states_at_fermi_level_per_eV_per_atom": 0.72, "unenhanced_sommerfeld_coefficient_mJ_per_K2_per_mol_of_atoms": 1.71, "density_g_per_cm3": 4.82, "volume_Å3_per_atom": 18.92, "magnetic_order": "ferromagnetic", "kind_of_order_is_decided_in_this_method": true, "net_moment_μB_per_formula_unit": 2.94, "dimensions_of_bonding": 3, "is_polar": false, "nearest_neighbours_Å": {"Sc–Ga": 2.82, "Sc–Mn": 2.9}, "neighbours": {"Sc1": "4 Ga at 2.82 Å, 4 Mn at 2.90 Å and 6 Sc (4 at 3.38 and 2 at 3.40 Å)", "Sc2": "6 Ga (4 at 2.91 and 2 at 2.96 Å), 2 Mn at 2.96 Å and 6 Sc (2 at 3.26, 2 at 3.38 and 2 at 3.40 Å)", "Mn": "8 Sc (4 at 2.90 and 4 at 2.96 Å), 4 Ga at 3.26 Å and 2 Mn at 3.40 Å", "Ga": "8 Sc (2 at 2.82, 4 at 2.91 and 2 at 2.96 Å) and 2 Mn at 3.26 Å"}, "shortest_distances_of_other_pairs_Å": {"Ga–Ga": 3.4}, "lowest_mixture_of_other_formulas": [{"formula": "Sc3Ga2", "space_group": "I4/mcm", "share_of_atoms": 0.625, "formation_energy_eV_per_atom": -0.643, "structure_is_from": "the Materials Project"}, {"formula": "ScMnGa", "space_group": "P-62m", "share_of_atoms": 0.25, "formation_energy_eV_per_atom": -0.494, "structure_is_from": "our own calculations"}, {"formula": "ScMn2", "space_group": "Fd-3m", "share_of_atoms": 0.125, "formation_energy_eV_per_atom": -0.138, "structure_is_by_analogy": true}], "energy_above_that_mixture_meV_per_atom": 66}, "structure": {"cell": {"a": 4.703, "b": 14.221, "c": 3.395}, "sites": [["Sc", "2a", 0, 0, 0], ["Sc", "4i", 0, 0.3293, 0], ["Mn", "2c", 0.5, 0, 0.5], ["Ga", "4j", 0, 0.1585, 0.5]], "relaxed_in": "r²SCAN", "before_relaxation": {"source": "a calculated one from the Alexandria database", "space_group": "Cmmm", "cell": {"a": 4.392, "b": 13.456, "c": 3.757}, "sites": [["Sc", "2a", 0, 0, 0], ["Sc", "4i", 0, 0.3325, 0], ["Mn", "2c", 0.5, 0, 0.5], ["Ga", "4j", 0, 0.1565, 0.5]]}}, "notes_on_the_results": {"notes": ["DFT reaches this structure both by itself and after a learned potential has taken the relaxation's first steps. No distortion of lower symmetry was looked for, except any that an order of spins or orbitals brings, so the crystal may be unstable against one."]}, "run_times": {"relaxation_and_ground_state": ["The learned potential PET-OMat, first guess at the structure, which DFT may not use (6 atoms): 19 s on 4 vCPUs (AMD EPYC).", "r²SCAN single point, 15 runs (spin-polarised): from 10 s (6 atoms, 80 k-points) to 57 s (12 atoms, 144 k-points, light settings) on 4 vCPUs (Intel Xeon), summing to 6.8 min.", "r²SCAN single point, 9 runs (spin-polarised): from 9 s (12 atoms, 144 k-points, light settings) to 71 s (24 atoms, 192 k-points) on 16 vCPUs, summing to 4.0 min.", "r²SCAN relaxation, 6 runs (spin-polarised): from 11 s (6 atoms, 336 k-points, 6 steps) to 94 s (24 atoms, 192 k-points, 8 steps) on 16 vCPUs, summing to 3.7 min.", "r²SCAN relaxation, 2 runs (6 atoms, 120 k-points, spin-polarised): 14 s (2 steps) and 34 s (9 steps) on 4 vCPUs (Intel Xeon).", "r²SCAN single point with band energies (6 atoms, 768 k-points, bands at 334 k-points, spin-polarised): 29 s on 16 vCPUs (Intel Xeon).", "Together these used 2.7 vCPU-hours."]}}